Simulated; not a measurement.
{"formula": "Sc2H", "space_group": "Pna2_1", "property": "magnetic ground state among collinear orders", "method": {"name": "r²SCAN", "program": "dft", "known_error": "On metals with no moment on V to Ni or in an f shell in our tests, it told rightly whether a magnet has a net moment or is an antiferromagnet in 4 of 7, gave moments to 7 of 18 that have no magnetic order, and made weak magnets' moments several times too large. Its competing phases and elements may have used any of our builds. Put on one zero, their energies agreed within 0.13 meV per atom in nine of ten, but about one magnetic run in fifty ended in another state."}, "notes": ["The moments are spins alone, and a site's is that within a sphere whose radius is about 0.4 of its atom's shortest bond.", "A label such as Sc1 counts that element's sites, in the structure's order."], "caution": "Some of these results are doubtful; see the notes after them.", "values": {"magnetic_order": "ferromagnetic", "kind_of_order_is_decided_in_this_method": false, "net_moment_μB_per_formula_unit": 0.29, "magnetisation_T": 0.065, "site_moments_μB": {"Sc1": 0.03, "Sc2": 0.06}, "spin_polarisation_at_fermi_level_percent": -6, "list_of_orders": [{"order": "parallel spins", "energy_meV_per_magnetic_atom": 0}, {"order": "no moments", "energy_meV_per_magnetic_atom": 1.8}]}, "structure": {"cell": {"a": 5.789, "b": 6.675, "c": 5.332}, "sites": [["Sc", "4a", 0.0813, 0.1229, 0], ["Sc", "4a", 0.084, 0.6264, 0.0225], ["H", "4a", 0.0822, 0.6214, 0.4099]], "relaxed_in": "r²SCAN", "starting_structure": "a calculated one from the Alexandria database"}, "ground_state": {"method": "r²SCAN", "program": "dft", "energy_above_hull_meV_per_atom": 14}, "notes_on_the_results": {"notes": ["By their coarse meshes of k-points, the list's energies can be several meV off.", "The polarisation is averaged over about 0.1 eV, and is negative since it favours the minority spin.", "The magnetic order is undecided, since the lowest states are too close to rank with confidence. The values are for one of them. DFT often gives a metal weak moments that the real one lacks, so this one's may not be real.", "No state is clearly lower than this one, of those found from seven collinear starts. The list's distances and energies, per Sc, are from rougher runs with fewer k-points, on the structure relaxed from parallel spins. With the two compared states relaxed and with the full k-points, the best other state lies 1.1 meV per Sc higher. One rougher run, whose opposed spins are slight within the atomic spheres, ended 0.8 meV per Sc above parallel spins, and isn't counted among the other states."]}}